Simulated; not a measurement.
{"formula": "CaCo2P2", "space_group": "I4/mmm", "property": "Raman spectrum", "method": {"name": "harmonic modes at Γ, from force constants by displacements in r²SCAN", "program": "The DFT code, with our own scripts for the modes and their symmetries", "known_error": "In our tests on 8 metals, half of 23 measured Raman lines were met within 2.1%, but three were 13 to 15% off."}, "notes": ["Only a few kinds of bond are examined in naming a mode's motion, so it may also stretch others.", "The lines' areas aren't calculated.", "Scattering by magnons is left out.", "The k-points can move a metal's low modes far: in our tests a denser mesh raised one by half in one metal, and made a large imaginary one real in another.", "The remaining notes are on the crystal's structure and ground state.", "r²SCAN can give a metal moments that are too large, or that the real one lacks, and can choose the wrong order."], "caution": "Some of these results are doubtful; see the notes after them.", "structure": {"cell": {"a": 3.84, "c": 9.527}, "sites": [["Ca", "2a", 0, 0, 0], ["Co", "4d", 0, 0.5, 0.25], ["P", "4e", 0, 0, 0.366]], "relaxed_in": "r²SCAN", "starting_structure": "a calculated one from the Materials Project"}, "values": {"lines_allowed_by_symmetry": 4, "strongest_line_cm-1": null, "strongest_line_percent_of_area": null, "strongest_line_efficiency_1e-9_per_cm_per_sr": null, "total_efficiency_1e-9_per_cm_per_sr": null, "lines": [{"frequency_cm-1": 199, "symmetry": "B1g", "kinetic_energy_and_motion": "Co 100%"}, {"frequency_cm-1": 209, "symmetry": "Eg", "kinetic_energy_and_motion": "Co 75%, P 25%"}, {"frequency_cm-1": 330, "symmetry": "A1g", "kinetic_energy_and_motion": "P 100%"}, {"frequency_cm-1": 369, "symmetry": "Eg", "kinetic_energy_and_motion": "P 75%, Co 25%; stretches Co–P"}], "optical_modes_by_where_symmetry_allows_them": {"Raman": "A1g + B1g + 2Eg", "infrared": "2A2u + 2Eu"}}, "ground_state": {"method": "r²SCAN", "program": "dft", "energy_above_hull_meV_per_atom": 0, "magnetic_order": "ferromagnetic"}, "notes_on_the_results": {"notes": ["In r²SCAN the crystal has no gap, so any laser would be in resonance.", "A separate calculation of its harmonic spectrum, by frozen waves, found no imaginary mode at its own wavevectors."]}, "run_times": {"this_property": ["r²SCAN finite-difference Γ-point phonons with their ground state (5 atoms, 1,600 k-points, spin-polarised): 2.4 min on 16 vCPUs (AMD EPYC)."]}}